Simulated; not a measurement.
{"material": "amorphous La₅₃Ti₃₃Si₁₄ oxide", "nominal_atomic_percent": {"La": 19.38, "O": 63.44, "Si": 5.12, "Ti": 12.07}, "how_its_cells_were_made": "The learned potential PET-MAD-S 1.6 cooled 6 melts of about 99 atoms (starting temperature 3500 to 4000 K) at 77 to 89 K/ps, with its pressure corrected to DFT's, to 45% of their starting temperature, and then to 300 K in a few ps. VASP, in r²SCAN+rVV10 without spin, then relaxed each glass's atoms and volume at 0 K. Springs kept the hot anions from pairing. So fast a quench leaves more disorder than a real glass has, and the composition may really crystallise or unmix.", "cells": 6, "density": {"method": "The volume that VASP's r²SCAN+rVV10 gave after the learned potential's quench.", "known_error": "It was 4% from the measured density (root mean square) in 45 oxide glasses and dense films.", "g_per_cm3": 5.15}, "thermal_conductivity": {"method": "Calculated by the harmonic theory of Allen and Feldman, in r²SCAN+rVV10 without spin, by our plane-wave PAW DFT code. That relaxed each cell's atoms again at its volume, to 0.003 eV/Å, and found its force constants by perturbation theory, at 500 eV and Γ. They were interpolated to 4×4×4 wavevectors, with the long-ranged forces of the Born charges. A mode's diffusivity sums its couplings to the others by the heat flux, and we gave that sum's delta function a Gaussian's standard deviation of 1 to 1.1 meV, which is four spacings of the lower half of the modes. The modes have Bose–Einstein statistics, and the structure is frozen at every temperature. Anharmonicity, the long free paths of sound waves, any electrons' heat and a film's interfaces are left out.", "known_error": "It usually reads low, and it failed its check on films. For about 55 bulk oxide glasses at room temperature, it gave a median 0.8 of the measured value, and 0.65 to 1.1 for eight in ten. About a quarter of those were measured as diffusivities, which we multiplied by our own heat capacities. For 19 oxide and nitride films the median was 0.8 too, but that range was 0.5 to 1.6, and it predicted the changes between one laboratory's films no better than assuming none. In–Zn and In–Ga–Zn oxides read 0.45 to 0.75, and no oxide of Hf or Zr could be checked. Other temperatures are nearly unchecked, and the cold values can be much lower still, as Si₃N₄'s was at 100 K.", "numerical_tests": "In tests on three to fourteen oxide cells each, other k-points, a higher cutoff or HSE06 moved the value at 300 K by under 2%. Twice the atoms moved Al₂O₃'s by 2%, and SiO₂'s by −1 ± 8%. VASP's force constants, with our own sum, agreed within 3% in two cells.", "cautions": ["Some of these results are doubtful; see the notes after them."], "at_300_k_w_per_m_k": 0.73, "its_standard_error_over_the_cells": 0.007, "by_cell_at_300_k_w_per_m_k": {"1": 0.728, "2": 0.73, "3": 0.716, "4": 0.745, "5": 0.756, "6": 0.706}, "thermal_diffusivity_at_300_k_mm2_per_s": 0.331, "by_temperature_w_per_m_k": {"100 K": 0.395, "150 K": 0.526, "200 K": 0.619, "250 K": 0.684, "300 K": 0.73, "400 K": 0.787, "500 K": 0.819, "600 K": 0.839}, "notes_on_the_results": {"cautions": ["In cells 1, 4 and 6, some interpolated modes away from Γ are imaginary, and are left out.", "In cell 6, halving or doubling the Gaussian changes the value at 100 K by 11%."]}}, "minimum_thermal_conductivity": {"method": "Cahill and Pohl's formula, for comparison, with the speeds of sound from Voigt's averages of VASP's r²SCAN+rVV10 elastic constants. For those a learned potential proposed how the ions follow a strain.", "known_error": "For about 75 oxides and nitrides, the value at 300 K was a median 1.0 times the measured one, and 0.7 to 1.6 for eight in ten. Such cells' Young's moduli average about a fifth under the measured ones, so the speeds are probably a tenth low.", "longitudinal_and_transverse_speeds_km_per_s": [4.92, 2.45], "at_300_k_w_per_m_k": 0.84, "at_high_temperature_w_per_m_k": 0.93}, "thermodynamics": {"method": "Our harmonic sums over the same r²SCAN+rVV10 modes of our DFT code, at constant volume.", "known_error": "They weren't checked against measurements. They leave out anharmonicity, expansion, the glass transition and the configurational entropy.", "heat_capacity_j_per_g_k": {"100 K": 0.193, "150 K": 0.28, "200 K": 0.345, "250 K": 0.393, "300 K": 0.428, "400 K": 0.474, "500 K": 0.501, "600 K": 0.517}, "vibrational_entropy_at_300_k_j_per_k_and_mole_of_atoms": 21.3, "zero_point_energy_mev_per_atom": 67.2}, "vibrations": {"method": "Our sums over the same harmonic r²SCAN+rVV10 modes and Allen–Feldman diffusivities of our DFT code, with the cells pooled. A participation ratio is 1 where all atoms share a mode's energy equally.", "known_error": "They weren't checked against measurements. In four cells of various glasses, VASP's wavenumbers agreed within about 5 cm⁻¹ (root mean square). So small a cell describes the lowest band poorly, and overstates a localised mode's participation ratio.", "columns": ["per cent of the modes", "their mean diffusivity in mm²/s", "per cent of the conductivity at 300 K", "their mean participation ratio at Γ", "per cent of the infrared intensity at Γ, by the Born charges of every cell"], "by_wavenumber_per_cm": {"0 to 100": [11.3, 0.57, 25.2, 0.21, 1.3], "100 to 200": [19.8, 0.349, 26.2, 0.35, 10.4], "200 to 300": [17.5, 0.272, 16.8, 0.42, 14.1], "300 to 400": [14.7, 0.271, 12.5, 0.34, 16.4], "400 to 500": [11.7, 0.287, 9.2, 0.33, 13.3], "500 to 600": [8.0, 0.277, 5.1, 0.28, 12.2], "600 to 700": [5.0, 0.283, 2.7, 0.2, 12.3], "700 to 800": [4.6, 0.199, 1.4, 0.13, 7.2], "800 to 900": [4.4, 0.091, 0.5, 0.08, 6.3], "900 to 1000": [2.6, 0.111, 0.3, 0.07, 5.4], "1000 to 1100": [0.5, 0.061, 0.0, 0.03, 1.2]}}, "dielectric_response": {"method": "Perturbation theory in r²SCAN+rVV10 by our DFT code, on a shifted 2×2×2 mesh, with the ions' part from the harmonic modes at Γ. One soft mode can dominate that part in a cell, so these are medians over every cell.", "known_error": "These weren't themselves checked against measurements. In 356 oxide cells both constants were a median 2% above those of a method in VASP, whose static constant erred by about 25% against measured oxides. That one was 1.6 to 1.8 times too high for five of nine films with much La or Zr, and only 0.4 to 0.6 of the four highest measured constants, those of Nb₂O₅, SrTa₂O₆, LaLuO₃ and a bismuth borate.", "electronic_dielectric_constant": 4.11, "static_dielectric_constant": 20.8, "mean_born_charges_e": {"La": 4.21, "O": -2.36, "Si": 3.28, "Ti": 4.25}}, "run_times": ["r²SCAN+rVV10 relaxation, perturbation theory with a field and Allen–Feldman sums in our DFT code, 6 runs (96 to 101 atoms): 494 to 723 s each on 16 vCPUs (AMD EPYC)."]}